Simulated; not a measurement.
{"formula": "Mg3ZnO4", "space_group": "Cm", "property": "barrier to an ion's migration", "of": {"ion": "Mg", "charge": 2, "mechanism": "vacancy", "path": "the easiest"}, "method": {"name": "HSE06 in a supercell, on paths from nudged elastic bands in the learned potential PET-MAD", "program": "The DFT code, with UPET 0.3.1 and ASE 3.30 for the paths", "known_error": "In our tests on 21 barriers of charged defects in insulators, nearly all of them vacancies, HSE06 missed the measured one by 0.16 eV on average and was too low in 17, where r²SCAN missed by 0.13 eV."}, "notes": ["The barrier is the least energy, above the lowest form of one isolated vacancy, at which the hops that were found join into an endless path. The energy to make the vacancy, its binding to other defects, and zero-point motion are left out.", "The supercell has 64 atoms and repeats every 8.7 Å, with the crystal's lattice held. The vacancy is made by removing Mg²⁺, against a uniform background charge, so no polaron goes with it. The lattice is r²SCAN's, and HSE06's own could give another barrier. The potential has no notion of charge, so its own energies may be those of another charge.", "The potential's own values and the size corrections come from structures that the learned potential PET-MAD relaxed and DFT didn't. The potential was trained on r²SCAN, and has no notion of charge.", "Each energy has its own size correction, for the strain between the defect and its periodic copies, which the potential finds in a cell of 320 atoms. By a sum over point charges, the charge's interaction with its copies makes the barrier too high by about 0.4 eV divided by the static permittivity, which wasn't calculated.", "HSE06 samples the supercell's whole zone with one special k-point.", "The limiting hop is that of DFT's path, and needn't be the one that sets the potential's own barrier.", "An element's sites are numbered in the order in which the structure lists them.", "Fixed settings of the search for hops, unless a run says otherwise: BFGS relaxes the defect's forms to 0.015 eV/Å or for 150 steps, whichever comes first. A band starts with 5 to 9 images between its ends, and has springs of 1 eV/Å² and the improved tangent. FIRE moves it to 0.3 eV/Å or for 25 steps, and then, with its top image climbing and looser limits for the others, to 0.04 eV/Å or for 80 steps. A band that passes a resting place is split there. A top image that hasn't settled is then moved on its own, by BFGS. A hop is given up if its ends relax to other places, if over 0.12 eV/Å is left on its top image, or if an atom jumps over 2.2 Å between images. In a larger cell BFGS relaxes each form and saddle to 0.01 eV/Å or for 110 steps, with a saddle kept from moving along its band. Any band still running 120 minutes into the search is stopped, and so is any relaxation at 180 minutes.", "Fixed settings of DFT's correction of a hop: it takes up to 10 quasi-Newton steps, which start from the potential's force constants and move no atom over 0.2 Å. They end once the next is predicted to change the energy by under 0.02 eV, or 0.06 after the last that is allowed, and that change is added. A saddle whose first forces reach 0.15 eV/Å (rms) is also tested by a step off it, if any step is left. HSE06 takes its own such steps after the semilocal functional's, from that one's geometry and force constants wherever it has settled the cell.", "The remaining notes are on the crystal's structure and ground state.", "The gap in r²SCAN is typically 20 to 30% too narrow, by our tests."], "caution": "Some of these results are doubtful; see the notes after them.", "values": {"barrier_eV": 1.3, "path_crosses_the_crystal": "along b", "hops_calculated_in_DFT": [{"between": "Mg3 and Mg2", "length_Å": 3.17, "saddle_above_the_lowest_form_eV": 1.3}, {"between": "Mg3 and Mg1", "length_Å": 3.24, "direction": "along ⟨011⟩", "saddle_above_the_lowest_form_eV": 1.32}, {"between": "Mg2 and Mg2", "length_Å": 3.27, "direction": "along b", "saddle_above_the_lowest_form_eV": 1.38}, {"between": "Mg3 and Mg3", "length_Å": 3.27, "direction": "along b", "saddle_above_the_lowest_form_eV": 1.38}, {"between": "Mg1 and Mg1", "length_Å": 3.27, "direction": "along b", "saddle_above_the_lowest_form_eV": 1.39}, {"between": "Mg1 and Mg2", "length_Å": 3.18, "saddle_above_the_lowest_form_eV": 1.41}, {"between": "Mg3 and Mg1", "length_Å": 3.29, "direction": "along ⟨011⟩", "saddle_above_the_lowest_form_eV": 1.49}], "energy_above_the_lowest_form_eV": {"Mg1": 0.0, "Mg3": 0.0, "Mg2": 0.15}, "neighbours_of_the_moving_ion": {"at_the_limiting_saddle": "2 O at 1.88 to 1.94 Å, 2 more O at 2.24 to 2.42 Å and 1 Zn at 2.64 Å", "nearest_other_atom_there": "Mg at 2.92 Å", "nearest_O_there_had_they_not_moved": "1.48 to 1.86 Å", "nearest_O_when_it_is_on_its_lattice_site": "4 at 1.97 Å"}, "size_correction_in_the_barrier_eV": -0.01, "by_the_learned_potential_alone": {"barrier_eV": 1.21, "energies_along_the_limiting_hop_without_size_correction_eV": [0.0, 0.44, 1.26, 0.88, 0.39, 0.34, 0.04], "limiting_hop_bows_by_Å": 0.4}}, "structure": {"cell": {"a": 11.656, "b": 3.274, "c": 5.655, "beta": 119}, "sites": [["Mg", "2a", 0, 0, 0], ["Mg", "2a", 0.2488, 0, 0.915], ["Mg", "2a", 0.498, 0, 0.5028], ["Zn", "2a", 0.7461, 0, 0.4172], ["O", "2a", 0.0554, 0, 0.723], ["O", "2a", 0.3032, 0, 0.3046], ["O", "2a", 0.5503, 0, 0.2197], ["O", "2a", 0.8053, 0, 0.8086]], "relaxed_in": "r²SCAN", "starting_structure": "an ordered model of a disordered alloy, made by putting other elements into a structure from the Materials Project or the Crystallography Open Database and relaxing it with the learned potential PET-OMat"}, "ground_state": {"method": "r²SCAN", "program": "dft", "energy_above_hull_meV_per_atom": 82, "magnetic_order": "none"}, "notes_on_the_results": {"notes": ["As the potential relaxes it, without DFT, the vacancy is lowest at Mg3. It is 0.01 eV higher at Mg1 and 0.09 eV higher at Mg2.", "For comparison, r²SCAN by the DFT code puts the limiting saddle 1.23 eV above the same form of the vacancy, with the same correction for the cell's size, where HSE06 has 1.30.", "On the vacancy and the saddle as r²SCAN had relaxed them, HSE06 found forces of 0.03 and 0.05 eV/Å (rms), so small that the gain from relaxing was only estimated.", "HSE06's barrier was sought only for the easiest path. In the semilocal functional, the easiest path takes 1.23 eV, and joining hops into one network in all three directions takes 1.35 eV, by a calculation that rests partly on structures which only the potential relaxed.", "In the supercell the potential has 1.22 eV for the saddle that limits its own easiest path, and on the same structures, with no atom moved, a second potential, PET-OMat, has 1.05 eV.", "The search follows a limited number of forms and hops, and can miss a lower path. Of 13 candidate hops, 9 were followed to a saddle.", "The remaining notes are on the crystal's structure and ground state.", "Another structure of this formula, one from the Materials Project in space group Pm-3m, lies 60 meV per atom below the crystal."]}, "run_times": {"this_property": ["HSE06 single point, 11 runs: from 7 s (8 atoms, 36 k-points) to 29 s (63 atoms, 1 k-point, charged cell) on 16 vCPUs (AMD EPYC), summing to 3.9 min.", "r²SCAN single point, 35 runs: from 6 s (8 atoms, 36 k-points) to 16 s (63 atoms, 1 k-point, charged cell) on 4 vCPUs (AMD EPYC), summing to 8.1 min.", "The learned potential PET-MAD, relaxations and nudged elastic bands for a vacancy's hops (63 atoms, at least 9 paths, minima and saddles relaxed again with 319 atoms): 7.5 min on 16 vCPUs (AMD EPYC).", "The learned potential PET-MAD, finite-difference Hessian to precondition DFT's steps, 10 runs (63 atoms): 33 to 51 s each on 4 vCPUs (AMD EPYC), summing to 7.0 min.", "Together these used 4.1 vCPU-hours."]}}